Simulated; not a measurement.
{"formula": "C26H16F8P2", "space_group": "P-1", "property": "electric field gradients and quadrupole couplings", "method": {"name": "r²SCAN+rVV10", "program": "dft", "known_error": "In our tests on 74 crystals, 83 quadrupole couplings of various elements lay typically 10% from the measured ones, and within 25% four times in five, though small ones can be far off."}, "notes": ["The gradients are for atoms at rest. Vzz is the tensor's principal value of largest size. A coupling is the size of eQVzz/h, for the isotope's tabulated quadrupole moment Q (Stone, IAEA, INDC(NDS)-0833, 2021). A site's number counts its element's sites in the structure's order.", "Our tests had no ²H. Where water or a CH₃, NH₃ or NH₄ group turns, a measured coupling is an average, and can be far smaller.", "The remaining notes are on the crystal's structure and ground state.", "In a crystal of molecules, the gap in r²SCAN+rVV10 was typically 35 to 45% narrower than by G₀W₀ in our tests."], "caution": "Some of these results are doubtful; see the notes after them.", "values": {"sites": {"C1": {"Vzz_1e21_V_per_m2": 3.06, "asymmetry": 0.04}, "C2": {"Vzz_1e21_V_per_m2": -4.19, "asymmetry": 0.94}, "C3": {"Vzz_1e21_V_per_m2": 2.03, "asymmetry": 0.29}, "C4": {"Vzz_1e21_V_per_m2": 1.35, "asymmetry": 0.15}, "C5": {"Vzz_1e21_V_per_m2": 1.95, "asymmetry": 0.34}, "C6": {"Vzz_1e21_V_per_m2": -4.33, "asymmetry": 0.76}, "C7": {"Vzz_1e21_V_per_m2": 4.14, "asymmetry": 0.97}, "C8": {"Vzz_1e21_V_per_m2": 2.08, "asymmetry": 0.26}, "C9": {"Vzz_1e21_V_per_m2": 1.18, "asymmetry": 0.33}, "C10": {"Vzz_1e21_V_per_m2": 3.15, "asymmetry": 0.05}, "C11": {"Vzz_1e21_V_per_m2": -4.21, "asymmetry": 0.79}, "C12": {"Vzz_1e21_V_per_m2": 1.93, "asymmetry": 0.3}, "C13": {"Vzz_1e21_V_per_m2": 0.91, "asymmetry": 0.95}, "H1": {"Vzz_1e21_V_per_m2": 2.87, "asymmetry": 0.05, "Vzz_axis": "towards a neighbouring C", "isotope": "2H", "quadrupole_coupling_size_MHz": 0.198, "highest_NQR_line_MHz": 0.151}, "H2": {"Vzz_1e21_V_per_m2": 2.9, "asymmetry": 0.08, "Vzz_axis": "towards a neighbouring C", "isotope": "2H", "quadrupole_coupling_size_MHz": 0.2, "highest_NQR_line_MHz": 0.154}, "H3": {"Vzz_1e21_V_per_m2": 2.86, "asymmetry": 0.07, "Vzz_axis": "towards a neighbouring C", "isotope": "2H", "quadrupole_coupling_size_MHz": 0.198, "highest_NQR_line_MHz": 0.152}, "H4": {"Vzz_1e21_V_per_m2": 2.89, "asymmetry": 0.07, "Vzz_axis": "towards a neighbouring C", "isotope": "2H", "quadrupole_coupling_size_MHz": 0.2, "highest_NQR_line_MHz": 0.153}, "H5": {"Vzz_1e21_V_per_m2": 2.93, "asymmetry": 0.05, "Vzz_axis": "along b (towards a neighbouring C)", "isotope": "2H", "quadrupole_coupling_size_MHz": 0.203, "highest_NQR_line_MHz": 0.155}, "H6": {"Vzz_1e21_V_per_m2": 2.77, "asymmetry": 0.03, "Vzz_axis": "towards a neighbouring C", "isotope": "2H", "quadrupole_coupling_size_MHz": 0.191, "highest_NQR_line_MHz": 0.145}, "H7": {"Vzz_1e21_V_per_m2": 2.79, "asymmetry": 0.02, "Vzz_axis": "towards a neighbouring C", "isotope": "2H", "quadrupole_coupling_size_MHz": 0.193, "highest_NQR_line_MHz": 0.146}, "H8": {"Vzz_1e21_V_per_m2": 2.9, "asymmetry": 0.07, "Vzz_axis": "towards a neighbouring C", "isotope": "2H", "quadrupole_coupling_size_MHz": 0.2, "highest_NQR_line_MHz": 0.154}, "P": {"Vzz_1e21_V_per_m2": -14.0, "asymmetry": 0.19}, "F1": {"Vzz_1e21_V_per_m2": 27.0, "asymmetry": 0.17}, "F2": {"Vzz_1e21_V_per_m2": 27.3, "asymmetry": 0.2}, "F3": {"Vzz_1e21_V_per_m2": 27.2, "asymmetry": 0.18}, "F4": {"Vzz_1e21_V_per_m2": 27.1, "asymmetry": 0.2}}}, "structure": {"cell": {"a": 7.203, "b": 8.954, "c": 9.18, "alpha": 111.54, "beta": 97.36, "gamma": 96.13}, "sites": [["C", "2i", 0.0055, 0.29, 0.0211], ["C", "2i", 0.0063, 0.9577, 0.199], ["C", "2i", 0.0901, 0.8649, 0.0773], ["C", "2i", 0.1699, 0.0907, 0.7695], ["C", "2i", 0.1825, 0.3461, 0.9984], ["C", "2i", 0.2013, 0.6332, 0.4568], ["C", "2i", 0.2599, 0.2456, 0.8758], ["C", "2i", 0.2151, 0.4793, 0.4532], ["C", "2i", 0.2628, 0.7762, 0.5919], ["C", "2i", 0.292, 0.4652, 0.5931], ["C", "2i", 0.347, 0.7537, 0.7262], ["C", "2i", 0.3601, 0.6027, 0.7315], ["C", "2i", 0.4755, 0.051, 0.5802], ["H", "2i", 0.0576, 0.6322, 0.8842], ["H", "2i", 0.1634, 0.3741, 0.344], ["H", "2i", 0.2266, 0.9138, 0.0612], ["H", "2i", 0.2599, 0.4663, 0.0737], ["H", "2i", 0.2981, 0.3453, 0.594], ["H", "2i", 0.4248, 0.9509, 0.3206], ["H", "2i", 0.4822, 0.1775, 0.5927], ["H", "2i", 0.4229, 0.5945, 0.8413], ["P", "2i", 0.2278, 0.97, 0.5771], ["F", "2i", 0.1017, 0.1073, 0.2958], ["F", "2i", 0.1225, 0.6453, 0.3209], ["F", "2i", 0.434, 0.3047, 0.8591], ["F", "2i", 0.4198, 0.8866, 0.859]], "relaxed_in": "r²SCAN+rVV10", "starting_structure": "a measured one from the Crystallography Open Database"}, "ground_state": {"method": "r²SCAN+rVV10", "program": "dft", "energy_above_hull_meV_per_atom": 321, "magnetic_order": "none"}, "notes_on_the_results": {"notes": ["Where the asymmetry is near 1, Vzz's sign and axis say little.", "The remaining notes are on the crystal's structure and ground state.", "The crystal's relaxation moved far from the starting structure.", "Its volume ends 10% smaller and its cell's c ends 7% shorter than in the measured structure from which it began. The calculation leaves out thermal and zero-point expansion."]}, "run_times": {"this_property": ["r²SCAN+rVV10 single point with electric field gradients (52 atoms, 80 k-points): 20 s on 16 vCPUs (AMD EPYC)."]}}